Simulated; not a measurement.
{"formula": "V3Ru4Ga", "space_group": "Pmmm", "property": "magnetic ground state among collinear orders", "method": {"name": "r²SCAN", "program": "dft", "known_error": "On metals of V to Ni other than oxides and halides in our tests, it told rightly whether a magnet has a net moment or is an antiferromagnet in 82 of 96, made strong magnets' net moments 14% too large on average, and gave moments to 13 of 22 that have no magnetic order. Its competing phases and elements may have used any of our builds. Put on one zero, their energies agreed within 0.13 meV per atom in nine of ten, but about one magnetic run in fifty ended in another state."}, "notes": ["The moments are spins alone, and a site's is that within a sphere whose radius is about 0.4 of its atom's shortest bond.", "A label such as V1 counts that element's sites, in the structure's order.", "The polarisation is averaged over about 0.1 eV.", "Moments that are too large can reverse the polarisation's sign, as they do in iron.", "In our tests r²SCAN made most magnetic metals' net moments too large, a few by over half. A weak moment can be several times too large, and even a large one may not be real."], "caution": "Some of these results are doubtful; see the notes after them.", "structure": {"cell": {"a": 3, "b": 4.212, "c": 8.469}, "sites": [["V", "1a", 0, 0, 0], ["V", "2r", 0, 0.5, 0.252], ["Ru", "1f", 0.5, 0.5, 0], ["Ru", "1h", 0.5, 0.5, 0.5], ["Ru", "2s", 0.5, 0, 0.2455], ["Ga", "1c", 0, 0, 0.5]], "relaxed_in": "r²SCAN", "starting_structure": "a calculated one from the Alexandria database"}, "values": {"magnetic_order": "ferromagnetic", "kind_of_order_is_decided_in_this_method": true, "net_moment_μB_per_formula_unit": 1.36, "magnetisation_T": 0.15, "site_moments_μB": {"V1": 0.5, "V2": 0.61, "Ru1": -0.11, "Ru2": -0.12, "Ru3": -0.13}, "spin_polarisation_at_fermi_level_percent": 68, "list_of_orders": [{"order": "parallel spins", "energy_meV_per_magnetic_atom": 0}, {"order": "spins opposed in none of the V1–V2 pairs at 3.00 Å, 1/3 of the V2–V2 pairs at 4.21 Å and none at 4.27 Å", "energy_meV_per_magnetic_atom": 5.9}, {"order": "spins opposed in half of the V1–V2 pairs at 3.00 Å, 2/3 of the V2–V2 pairs at 4.21 Å and none at 4.27 Å", "energy_meV_per_magnetic_atom": 7.9}, {"order": "spins opposed in all of the V1–V2 pairs at 3.00 Å, 1/3 of the V2–V2 pairs at 4.21 Å and none at 4.27 Å (0.4 μB on V)", "energy_meV_per_magnetic_atom": 10.8}]}, "ground_state": {"method": "r²SCAN", "program": "dft", "energy_above_hull_meV_per_atom": 42}, "notes_on_the_results": {"notes": ["By their coarse meshes of k-points, the list's energies can be several meV off.", "This is the lowest state found from 17 collinear starts. The list's distances and energies, per V, are from rougher runs with fewer k-points, on the structure relaxed from parallel spins. With the two compared states relaxed and with the full k-points, the best other state lies 5.8 meV per V higher. The list leaves out further states, from +9.8 up."]}}